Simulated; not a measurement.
{"formula": "Y7Fe2Te2", "space_group": "Imm2", "property": "orbital make-up of the electronic states", "method": {"name": "r²SCAN, with Löwdin's projections of the states", "program": "our DFT code", "known_error": "In our tests on 61 crystals, our DFT code and VASP agreed within 0.05 eV on a centre and 1 point on a share nine times in ten, but another choice of orbitals often changes a share by 10 to 60% of itself, and typically moves a centre by 0.1 eV, or by 0.3 for an early metal's d and 0.7 for a metal's p."}, "notes": ["Our DFT code projects the states on free atoms' orbitals, made orthogonal by Löwdin's method, and our own script averages over energy, so counts and shares are approximate.", "A shell's centre is the mean energy of the middle 80% of its filled states, over all its element's atoms, and its marks are the means around their 10% and 90% points. Its count includes its share of the bonds, so a formally empty shell has one too.", "Energies are from the Fermi level, and states are counted down to −12 eV, or −17 for Y 4d, Te 5s and Te 5p. A shell may have gaps between its marks, so its centre is a mean and needn't be a level. Weight in a distant band can pull a mark far out, and the centre too.", "Densities of states are of both spins, and are converged to about 5%, except beside narrow peaks and in dips. Those at the Fermi level are averaged over about 0.1 eV, so beside a steep edge they take in its tail.", "The rest of the states lies in shells that aren't named, such as most elements' outer s, or in no orbital, as between the atoms. Most metals' empty p shells aren't projected on, so their neighbours' counts and shares take in part of that weight.", "The d shell of Y is wide enough to take in part of the neighbours' states, so its weight in the filled states and at the Fermi level can be too high.", "These states are calculated without spin–orbit coupling, which would split Te 5p.", "The remaining notes are on the crystal's structure and ground state.", "r²SCAN can give a metal moments that are too large, or that the real one lacks, and can choose the wrong order."], "caution": "The crystal's structure or ground state is in some doubt; see the notes after the results.", "structure": {"cell": {"a": 4.012, "b": 15.768, "c": 9.49}, "sites": [["Y", "2a", 0, 0, 0], ["Y", "4d", 0, 0.1315, 0.4084], ["Y", "4d", 0, 0.3129, 0.6214], ["Y", "4d", 0, 0.3544, 0.2545], ["Fe", "4d", 0, 0.2359, 0.9252], ["Te", "2a", 0, 0, 0.6598], ["Te", "2b", 0, 0.5, 0.7571]], "relaxed_in": "r²SCAN", "starting_structure": "a calculated one from the Alexandria database"}, "values": {"filled_shells": {"Y 4d": {"electrons_per_atom": 2.1, "centre_eV": -1.49, "lower_mark_eV": -4.4, "upper_mark_eV": -0.3}, "Fe 3d": {"electrons_per_atom": 6.7, "centre_eV": -2.17, "lower_mark_eV": -3.0, "upper_mark_eV": -0.5}, "Te 5s": {"electrons_per_atom": 1.6, "centre_eV": -12.3, "lower_mark_eV": -12.6, "upper_mark_eV": -11.1}, "Te 5p": {"electrons_per_atom": 4.5, "centre_eV": -4.04, "lower_mark_eV": -5.1, "upper_mark_eV": -2.2}}, "states_at_the_fermi_level_per_eV_per_atom": 0.34, "mean_states_per_eV_per_atom_in_ranges_from_the_fermi_level": {"−1.5 to 0 eV": 1.03, "−0.3 to 0 eV": 0.72, "0 to 0.3 eV": 0.6, "0 to 1.5 eV": 0.94}, "shares_at_the_fermi_level_percent": {"Y 4d": 71, "Fe 3d": 12, "Te 5p": 2, "the rest": 15}, "states_at_the_fermi_level_per_eV_per_atom_of_its_element": {"Y 4d": 0.37, "Fe 3d": 0.22, "Te 5s": 0.006, "Te 5p": 0.036}}, "ground_state": {"method": "r²SCAN", "program": "our DFT code", "energy_above_hull_meV_per_atom": 54, "magnetic_order": "antiferromagnetic", "kind_of_order_is_decided_in_this_method": false}, "notes_on_the_results": {"notes": ["Within 1.5 eV of the Fermi level the density of states, per eV and atom and averaged over about 0.1 eV, is highest (1.69) at −0.50 eV. It stays above half of that from −1.38 to −0.18 eV. Within 1.5 eV of the Fermi level it is lowest (0.34) at the Fermi level.", "The remaining notes are on the crystal's structure and ground state.", "The magnetic order is undecided, since the lowest states are too close to rank with confidence.", "Against the structure on which the magnetic orders were first compared, the lowest one's relaxation strains the crystal by up to 1.7% and shifts atoms by up to 0.05 Å."]}, "run_times": {"this_property": ["Our DFT code, r²SCAN single point with density of states (22 atoms, 108 k-points, 560-point k-mesh for the density of states, spin-polarised): 13 min on 16 vCPUs (Intel Xeon)."]}}